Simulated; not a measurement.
{"formula": "Sr4Au7Sn9", "space_group": "P-4m2", "property": "Mössbauer parameters", "of": {"nucleus": "197Au"}, "method": {"name": "r²SCAN", "program": "dft", "known_error": "Those of linear gold(I) were 11 to 38% too small, and those of square-planar gold(III) up to 1.9 mm/s off, most of all where the measured one is near zero."}, "notes": ["Spin–orbit coupling is left out, which can move the gradients at and beside Au and Sn. In our tests it moved some heavy elements' by next to nothing, and Bi's in Bi₂Se₃ by over half.", "The line was fitted to shifts from −1.47 to +2.45 mm/s, so one outside that range may be further off.", "The remaining notes are on the crystal's structure and ground state.", "r²SCAN puts grey tin, the reference for Sn, about 0.1 eV per atom too far below white tin, the metal (against the real difference in Mehl et al., arXiv:2010.07168). So a metal's formation energy can be about 0.1 eV too high for each Sn atom, as our fit to measured intermetallics also finds, with a wide scatter. That changes its energy above the hull only where elemental Sn is a competing phase."], "caution": "Some of these results are doubtful; see the notes after them.", "structure": {"cell": {"a": 4.733, "c": 22.983}, "sites": [["Sr", "2g", 0, 0.5, 0.1168], ["Sr", "2g", 0, 0.5, 0.6302], ["Au", "1a", 0, 0, 0], ["Au", "1b", 0.5, 0.5, 0], ["Au", "1c", 0.5, 0.5, 0.5], ["Au", "2g", 0, 0.5, 0.3121], ["Au", "2g", 0, 0.5, 0.8211], ["Sn", "1d", 0, 0, 0.5], ["Sn", "2e", 0, 0, 0.2444], ["Sn", "2f", 0.5, 0.5, 0.2448], ["Sn", "2g", 0, 0.5, 0.4278], ["Sn", "2g", 0, 0.5, 0.9379]], "relaxed_in": "r²SCAN", "starting_structure": "a calculated one from the Materials Project"}, "values": {"sites": {"Au1": {"isomer_shift_mm_per_s": null, "quadrupole_splitting_mm_per_s": -0.77, "Vzz_1e21_V_per_m2": -7.27, "asymmetry": 0, "Vzz_axis": "along c"}, "Au2": {"isomer_shift_mm_per_s": null, "quadrupole_splitting_mm_per_s": -0.75, "Vzz_1e21_V_per_m2": -7.11, "asymmetry": 0, "Vzz_axis": "along c"}, "Au3": {"isomer_shift_mm_per_s": null, "quadrupole_splitting_mm_per_s": -1.31, "Vzz_1e21_V_per_m2": -12.4, "asymmetry": 0, "Vzz_axis": "along c"}, "Au4": {"isomer_shift_mm_per_s": null, "quadrupole_splitting_mm_per_s": -0.67, "Vzz_1e21_V_per_m2": -6.32, "asymmetry": 0.2, "Vzz_axis": "along c (towards a neighbouring Sn)"}, "Au5": {"isomer_shift_mm_per_s": null, "quadrupole_splitting_mm_per_s": -0.41, "Vzz_1e21_V_per_m2": -3.89, "asymmetry": 0.1, "Vzz_axis": "along c (towards a neighbouring Sn)"}}}, "ground_state": {"method": "r²SCAN", "program": "dft", "energy_above_hull_meV_per_atom": 18, "magnetic_order": "none"}, "notes_on_the_results": {"notes": ["The parameters are for atoms at rest. Velocities are for the γ ray of 77.3 keV. The splitting has the sign of eQVzz, for the ground level's tabulated quadrupole moment Q of +547 mb (Stone, IAEA, INDC(NDS)-0833, 2021). A site's number counts its element's sites in the structure's order.", "At Au1 the isomer shift comes out as +2.74 mm/s.", "At Au1, a coarser mesh of k-points changes the quadrupole splitting by 0.07 mm/s.", "At Au2 the isomer shift comes out as +2.73 mm/s.", "At Au2, a coarser mesh of k-points changes the quadrupole splitting by 0.06 mm/s.", "At Au3 the isomer shift comes out as +2.67 mm/s.", "At Au4 the isomer shift comes out as +3.08 mm/s.", "At Au5 the isomer shift comes out as +3.35 mm/s.", "By Löwdin's projections in the DFT code, Au1's d orbitals hold 9.66 electrons, and dxy + dx²−y² − (dxz + dyz)/2 − dz² is +0.01, with z along the axis of Vzz; Au2's d orbitals hold 9.66 electrons, and dxy + dx²−y² − (dxz + dyz)/2 − dz² is +0.01, with z along the axis of Vzz; Au3's d orbitals hold 9.68 electrons, and dxy + dx²−y² − (dxz + dyz)/2 − dz² is +0.01, with z along the axis of Vzz. These counts move charge from anions to cations, so they compare only between sites with like neighbours, and to about 0.03 electron. A positive imbalance makes Vzz more positive, but uneven p orbitals, which aren't counted, often outweigh it.", "The isomer shift is against a source in Pt, from the density at the nucleus by a straight line that is fitted to the measured shifts of 12 sites. It misses those by nearly a fifth of their range, so the shift isn't given as a value."]}, "run_times": {"this_property": ["r²SCAN single point with electric field gradients (20 atoms, 392 k-points): 3.0 min on 4 vCPUs (Intel Xeon).", "r²SCAN single point with electric field gradients on a coarser k-mesh as a check (20 atoms, 256 k-points): 5.0 min on 4 vCPUs (Intel Xeon).", "r²SCAN single point (20 atoms, 256 k-points): 38 s on 16 vCPUs (AMD EPYC).", "Together these used 42 vCPU-minutes."]}}